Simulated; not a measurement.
{"formula": "Sc2RuZn", "space_group": "Fm-3m", "property": "Mössbauer parameters", "of": {"nucleus": "99Ru"}, "method": {"name": "r²SCAN", "program": "dft", "known_error": "In our tests its isomer shifts missed 11 measured ones by 0.06 mm/s on average, of a range of 1.9."}, "notes": ["The parameters are for atoms at rest. Velocities are for the γ ray of 89.4 keV.", "The isomer shift is against Ru metal, from the density at the nucleus by a straight line that is fitted to the measured shifts of 11 sites. Four of those are complex ions, which we calculated in salts of our own choice."], "structure": {"cell": {"a": 6.504}, "sites": [["Sc", "8c", 0.25, 0.25, 0.25], ["Ru", "4a", 0, 0, 0], ["Zn", "4b", 0.5, 0.5, 0.5]], "relaxed_in": "r²SCAN", "starting_structure": "a calculated one from the Open Quantum Materials Database"}, "values": {"sites": {"Ru": {"isomer_shift_mm_per_s": 0.12, "quadrupole_coupling_mm_per_s": 0}}}, "ground_state": {"method": "r²SCAN", "program": "dft", "energy_above_hull_meV_per_atom": 45, "magnetic_order": "none"}, "notes_on_the_results": {"notes": ["By Löwdin's projections, Ru's d orbitals hold 7.66 electrons. These counts move charge from anions to cations, so they compare only between sites with like neighbours, and to about 0.03 electron.", "The remaining notes are on the crystal's structure and ground state.", "The crystal lies 45 meV per atom above another structure of this formula, one built by analogy with a form of Sc₂MgRu, in space group P4/mmm."]}, "run_times": {"this_property": ["r²SCAN single point with electric field gradients, 2 runs (4 atoms): 17 s (18×18×18 k-mesh) and 31 s (24×24×24 k-mesh) on 4 vCPUs (Intel Xeon).", "r²SCAN single point (4 atoms, 15×15×15 k-mesh): 11 s on 4 vCPUs (Intel Xeon).", "Together these used 3.9 vCPU-minutes."]}}